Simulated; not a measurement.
{"formula": "Ca6Si2O", "space_group": "P2_1/c", "property": "orbital make-up of the electronic states", "method": {"name": "r²SCAN, with Löwdin's projections of the states", "program": "our DFT code", "known_error": "In our tests on 61 crystals, our DFT code and VASP agreed within 0.05 eV on a centre and 1 point on a share nine times in ten, but another choice of orbitals often changes a share by 10 to 60% of itself, and typically moves a centre by 0.1 eV, or by 0.3 for an early metal's d and 0.7 for a metal's p."}, "notes": ["Our DFT code projects the states on free atoms' orbitals, made orthogonal by Löwdin's method, and our own script averages over energy, so counts and shares are approximate.", "A shell's centre is the mean energy of the middle 80% of its filled states, over all its element's atoms, and its marks are the means around their 10% and 90% points. Its count includes its share of the bonds, so a formally empty shell has one too.", "What a shell has below the lowest energy that is counted, as in the 2s bands of N, O and F, is left out, so its count can be short.", "Energies are from the valence-band top, and states are counted down to −12 eV. A shell may have gaps between its marks, so its centre is a mean and needn't be a level. Weight in a distant band can pull a mark far out, and the centre too.", "The shares of the highest filled and the lowest empty state are means over any states that are degenerate with them. Those within 0.3 eV can differ, since a flatter band nearby can outweigh that state.", "The rest of the states lies in shells that aren't named, such as most elements' outer s, or in no orbital, as between the atoms. Most metals' empty p shells aren't projected on, so their neighbours' counts and shares take in part of that weight.", "The empty d shell of Ca is projected on for the shares, and not for the counts.", "The d shell of Ca is wide enough to take in part of the neighbours' states, so its weight in the filled states can be too high."], "caution": "The crystal's structure or ground state is in some doubt; see the notes after the results.", "values": {"filled_shells": {"Si 3p": {"electrons_per_atom": 4.4, "centre_eV": -1.52, "lower_mark_eV": -2.5, "upper_mark_eV": -0.8}, "O 2p": {"electrons_per_atom": 5.4, "centre_eV": -5.02, "lower_mark_eV": -5.1, "upper_mark_eV": -4.7}}, "shares_within_0.3_eV_of_the_valence_band_top_percent": {"Ca 3d": 55, "Si 3p": 12, "O 2p": 1, "the rest": 32}, "shares_within_0.3_eV_of_the_conduction_band_bottom_percent": {"Ca 3d": 77, "Si 3p": 3, "O 2p": 2, "the rest": 18}, "shares_of_the_highest_filled_state_percent": {"Ca 3d": 61, "Si 3p": 11, "O 2p": 3, "the rest": 26}, "shares_of_the_lowest_empty_state_percent": {"Ca 3d": 86, "the rest": 14}}, "structure": {"cell": {"a": 6.769, "b": 6.882, "c": 11.75, "beta": 125.12}, "sites": [["Ca", "4e", 0.1768, 0.0134, 0.2445], ["Ca", "4e", 0.238, 0.7159, 0.0353], ["Ca", "4e", 0.3201, 0.2035, 0.0363], ["Si", "4e", 0.2598, 0.0408, 0.7503], ["O", "2a", 0, 0, 0]], "relaxed_in": "r²SCAN", "starting_structure": "a calculated one from the Alexandria database"}, "ground_state": {"method": "r²SCAN", "program": "our DFT code", "energy_above_hull_meV_per_atom": 67, "magnetic_order": "none"}, "notes_on_the_results": {"notes": ["The remaining notes are on the crystal's structure and ground state.", "In r²SCAN, a gap as narrow as this crystal's is often half the real one, or less."]}, "run_times": {"this_property": ["Our DFT code, r²SCAN single point with density of states, 2 runs (18 atoms, 75 k-points, 384-point k-mesh for the density of states): 39 to 41 s each on 16 vCPUs (AMD EPYC).", "Of these, the runs added for the analysis of the shells (methods run: r²SCAN) used 10 vCPU-minutes.", "Of these, the runs added for the analysis of the band edges (methods run: r²SCAN) used 11 vCPU-minutes.", "A calculation may also rest on runs that weren't added for it."]}}